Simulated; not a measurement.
{"material": "amorphous SiO₂/largely crystalline HfO₂ with an oxide layer of Sn", "family": "dipole layers between amorphous silica and largely crystalline hafnia", "design": {"dopant": "Sn", "codopant": null, "share": 50}, "added_cations_1e14_per_cm2": {"Sn": 7.26}, "method": "Learned potentials made this structure. NEP89 quenched the two films, and PET-MAD relaxed them, and then, with every mass set to 25 u, melted the middle of the stack at 5000 K, held it at 3200 K for 4.5 ps, cooled it to 1400 K in 9 ps and then to 100 K, and relaxed it. r²SCAN at 500 eV (PAW, Γ point, dipole correction) then relaxed it for up to 12 steps, towards 0.12 eV/Å. Atoms tagged 0 stayed where the potentials put them, and those tagged 2 moved as one body. The undoped stacks' and crystalline oxides' values were calculated beforehand in the DFT code, with the same PAW files. A threshold shift is the vacuum step of a blank, which is the same stack with a layer of HfO₂, less this stack's.", "check_against_measurements": "This method missed its check: for six elements, differences between mean shifts were 0.32 V off, where 0.25 was allowed and predicting no change gives 0.44. That supports a large change's direction, and not its size. The other quantities are unchecked. No measured shift was compared for Sn.", "limits": "There is no silicon channel, gate metal or fixed charge, and the layer was put at the interface by hand. The potentials have no explicit long-range electrostatics. PET-MAD's energies favour large dipoles more than r²SCAN's do, so it probably exaggerates differences between layers. The slab's free faces can set its gap. The melt's height is fixed by an assumed volume for each oxide, which the added thickness mostly repeats.", "note": "This is one small glass. Its step scatters from glass to glass by 0.6 to 1.2 V, depending on the layer, so only the mean of many is a prediction. A state's shares are as the DFT code divides it among the atoms, and another division would give other shares.", "zero_of_the_shifts": "The blank only adds HfO₂ to HfO₂, which should shift nothing, yet its vacuum step lies 0.26 ± 0.05 V from that of the stack with no layer, for an unknown cause. So the zero of these shifts is unsure by about that much, and those from the blank were mostly more negative than the measured ones. This layer's mean shift is negative from the blank and positive from the stack with no layer, so the calculation doesn't show which way it moves a threshold.", "threshold_shift_of_all_cells_V": {"mean": -0.005, "standard_error": 0.066, "cells": 121, "mean_from_the_stack_with_no_layer": 0.246}, "r2SCAN": {"vacuum_step_hafnia_less_silica_eV": -1.483, "slab_gap_eV": 2.59, "highest_filled_state_shares": {"O": 0.95, "Si": 0.0, "Hf": 0.04, "Sn": 0.01}, "lowest_empty_state_shares": {"O": 0.58, "Si": 0.03, "Hf": 0.04, "Sn": 0.36}, "threshold_shift_V": -0.461, "largest_force_left_eV_per_angstrom": 0.111, "dopants": {"Sn": {"effective_coordination_number": 4.75, "oxygen_bond_angstrom": 2.024, "share_of_its_oxygens_on_Si": 0.32, "share_of_its_oxygens_on_Hf": 0.65}}, "Si_O_Si_bridges": 43, "oxygens_on_one_Si": 10, "O_O_bonds": 0}, "structure_from_the_learned_potentials": {"cell_angstrom": [10.5, 10.5, 29.0], "elements": "O O O O O Si Si O Si Si Si Si O O O O O O Si O O O Si O Si Si O Si Si O O O O O O Si O O O O Si O O O O Si Si Si O O O Si Si Si O O O O O O O Si O O O Si O O Si Si O O Hf Hf O Hf Hf O Hf O O O O O Hf O O O O Hf O O Hf Hf Hf Hf Hf O Hf O O Hf Hf O O O O O O O O Hf O O Hf O Hf O O O O O Hf O O Hf O O O O O Hf O O O O Hf O Hf O O O Hf O O Sn Sn O Sn O Sn O O O O Sn O O O O O Sn O O Sn O Sn O", "tags": "111000101010110100111100010011000101110011101011010100111101110001110000212121122211121111122121111122212111222222222221211111122122211121121222111111111111111111111111", "positions_angstrom": [[7.335, 0.584, 9.7], [1.281, 7.937, 9.542], [7.792, 3.211, 14.232], [3.056, 2.138, 5.153], [9.836, 2.84, 7.446], [6.588, 8.017, 8.403], [9.288, 8.007, 11.188], [6.633, 6.939, 7.198], [2.816, 8.249, 9.184], [5.746, 5.693, 6.71], [5.471, 4.104, 11.165], [9.728, 3.36, 5.892], [9.256, 9.414, 10.357], [5.489, 3.386, 12.655], [7.892, 8.933, 8.248], [2.448, 0.74, 11.489], [4.562, 0.267, 6.32], [6.863, 2.815, 7.386], [6.58, 6.84, 11.355], [2.197, 3.202, 10.855], [7.589, 1.947, 11.941], [6.426, 7.387, 9.851], [1.737, 2.535, 5.987], [1.404, 1.349, 7.063], [3.181, 6.99, 6.566], [0.634, 6.456, 9.743], [0.522, 5.616, 8.395], [4.098, 9.515, 7.187], [6.256, 2.621, 13.854], [3.633, 1.466, 13.769], [2.936, 9.624, 8.339], [5.341, 8.984, 8.076], [10.031, 4.957, 6.017], [6.269, 1.012, 14.074], [1.696, 6.51, 6.165], [1.354, 1.84, 10.956], [3.738, 8.342, 10.485], [2.59, 7.516, 12.66], [3.284, 7.019, 8.201], [5.412, 4.876, 8.072], [3.833, 0.631, 12.366], [0.704, 1.513, 9.51], [6.648, 5.223, 11.259], [1.871, 3.975, 6.755], [4.069, 4.916, 11.058], [6.883, 3.196, 5.791], [1.172, 8.07, 13.315], [2.534, 4.628, 11.514], [3.531, 8.483, 6.064], [0.86, 6.971, 14.453], [0.426, 2.668, 5.031], [3.962, 8.165, 12.066], [5.512, 3.273, 8.186], [0.095, 1.511, 8.018], [9.625, 6.752, 10.215], [7.95, 7.473, 11.968], [1.508, 5.685, 10.849], [10.455, 8.149, 12.272], [6.562, 4.777, 5.662], [5.104, 1.026, 11.388], [6.977, 9.829, 11.962], [8.528, 10.137, 9.077], [9.449, 0.382, 7.921], [4.343, 6.039, 5.986], [8.344, 2.953, 5.183], [6.724, 0.747, 11.215], [5.619, 3.128, 9.832], [5.302, 7.279, 12.27], [0.892, 5.282, 6.857], [4.426, 1.811, 5.944], [4.299, 2.592, 7.367], [5.72, 2.302, 5.096], [7.352, 1.769, 23.539], [0.368, 2.843, 19.838], [2.099, 0.626, 23.958], [0.466, 8.347, 19.856], [3.852, 1.776, 23.539], [5.537, 9.53, 20.304], [9.082, 0.532, 17.878], [2.096, 5.879, 23.966], [0.349, 3.029, 21.96], [9.099, 8.319, 23.908], [5.474, 6.906, 20.206], [2.12, 9.535, 20.311], [3.908, 2.852, 19.794], [5.604, 0.626, 23.962], [0.543, 1.864, 17.871], [5.656, 4.131, 20.3], [5.236, 10.191, 16.261], [5.576, 0.051, 18.313], [7.572, 9.9, 18.546], [0.347, 5.555, 22.152], [3.847, 7.029, 23.536], [0.216, 3.291, 16.433], [9.1, 9.687, 22.43], [5.579, 5.631, 18.657], [7.18, 8.301, 19.807], [5.52, 1.588, 19.908], [7.216, 2.698, 19.807], [2.152, 7.039, 20.114], [9.097, 5.877, 23.969], [0.348, 1.772, 23.539], [5.601, 9.69, 22.433], [9.117, 0.128, 13.786], [5.599, 5.882, 23.966], [9.178, 4.26, 20.214], [3.87, 4.343, 18.47], [2.064, 4.203, 20.33], [7.352, 0.304, 22.141], [5.599, 3.068, 23.913], [9.1, 3.064, 23.922], [2.098, 9.693, 22.43], [2.096, 8.32, 23.902], [0.348, 8.281, 21.949], [7.35, 7.026, 23.538], [0.348, 0.308, 22.144], [9.099, 4.436, 22.447], [7.359, 3.027, 21.96], [5.595, 8.322, 23.908], [3.652, 9.647, 18.368], [3.85, 8.281, 21.95], [0.167, 6.763, 18.56], [2.094, 0.364, 18.402], [5.762, 8.322, 18.091], [3.951, 1.624, 17.777], [5.378, 7.69, 16.197], [1.442, 9.561, 13.852], [7.354, 8.276, 21.952], [3.848, 5.554, 22.153], [9.102, 4.598, 16.592], [3.853, 0.307, 22.146], [5.599, 4.442, 22.444], [2.101, 3.067, 23.914], [2.132, 0.535, 16.202], [6.046, 5.92, 16.708], [3.71, 6.787, 18.117], [0.347, 7.028, 23.536], [4.148, 9.589, 12.796], [3.891, 8.163, 19.764], [9.098, 0.621, 23.96], [7.694, 6.579, 18.95], [7.351, 5.553, 22.152], [2.096, 4.44, 22.442], [3.851, 3.029, 21.957], [9.616, 9.945, 16.291], [7.274, 9.806, 13.895], [7.356, 3.258, 16.487], [7.204, 4.136, 18.311], [9.172, 5.406, 18.484], [0.53, 4.276, 18.337], [0.435, 0.158, 15.078], [6.806, 8.286, 14.923], [6.954, 1.675, 17.839], [0.238, 2.171, 14.622], [1.767, 4.54, 16.053], [2.42, 5.783, 14.682], [9.091, 8.933, 20.364], [2.423, 4.604, 13.12], [0.085, 2.053, 11.905], [2.155, 1.723, 19.896], [5.573, 2.975, 15.388], [4.059, 1.175, 15.71], [3.831, 7.007, 15.178], [9.087, 1.737, 19.68], [9.173, 2.042, 13.196], [8.966, 2.071, 16.472], [2.151, 5.574, 18.733], [0.322, 9.895, 18.547]]}, "structure_after_r2SCAN": {"cell_angstrom": [10.5, 10.5, 29.0], "elements": "O O O O O Si Si O Si Si Si Si O O O O O O Si O O O Si O Si Si O Si Si O O O O O O Si O O O O Si O O O O Si Si Si O O O Si Si Si O O O O O O O Si O O O Si O O Si Si O O Hf Hf O Hf Hf O Hf O O O O O Hf O O O O Hf O O Hf Hf Hf Hf Hf O Hf O O Hf Hf O O O O O O O O Hf O O Hf O Hf O O O O O Hf O O Hf O O O O O Hf O O O O Hf O Hf O O O Hf O O Sn Sn O Sn O Sn O O O O Sn O O O O O Sn O O Sn O Sn O", "tags": "111000101010110100111100010011000101110011101011010100111101110001110000212121122211121111122121111122212111222222222221211111122122211121121222111111111111111111111111", "positions_angstrom": [[7.275, 0.591, 9.629], [1.284, 7.928, 9.556], [7.73, 3.221, 14.094], [3.056, 2.138, 5.153], [9.836, 2.84, 7.446], [6.588, 8.017, 8.403], [9.261, 8.035, 11.157], [6.633, 6.939, 7.198], [2.812, 8.247, 9.177], [5.746, 5.693, 6.71], [5.442, 4.143, 11.124], [9.728, 3.36, 5.892], [9.221, 9.459, 10.358], [5.413, 3.371, 12.573], [7.892, 8.933, 8.248], [2.322, 0.76, 11.512], [4.562, 0.267, 6.32], [6.863, 2.815, 7.386], [6.563, 6.863, 11.358], [2.28, 3.199, 10.75], [7.501, 1.942, 11.85], [6.424, 7.392, 9.85], [1.737, 2.535, 5.987], [1.404, 1.349, 7.063], [3.181, 6.99, 6.566], [0.608, 6.46, 9.74], [0.522, 5.616, 8.395], [4.098, 9.515, 7.187], [6.206, 2.597, 13.744], [3.604, 1.499, 13.691], [2.936, 9.624, 8.339], [5.341, 8.984, 8.076], [10.031, 4.957, 6.017], [6.271, 0.992, 14.007], [1.696, 6.51, 6.165], [1.323, 1.921, 10.926], [3.75, 8.356, 10.462], [2.556, 7.5, 12.591], [3.284, 7.019, 8.201], [5.412, 4.876, 8.072], [3.754, 0.631, 12.306], [0.661, 1.513, 9.517], [6.632, 5.244, 11.268], [1.871, 3.975, 6.755], [4.056, 4.986, 10.996], [6.883, 3.196, 5.791], [1.144, 8.023, 13.266], [2.535, 4.628, 11.45], [3.531, 8.483, 6.064], [0.806, 6.882, 14.355], [0.426, 2.668, 5.031], [3.933, 8.169, 12.044], [5.512, 3.273, 8.186], [0.095, 1.511, 8.018], [9.591, 6.789, 10.173], [7.938, 7.499, 11.966], [1.435, 5.653, 10.857], [10.434, 8.166, 12.232], [6.562, 4.777, 5.662], [5.006, 1.007, 11.299], [6.875, 9.824, 11.878], [8.502, 10.157, 9.057], [9.449, 0.382, 7.921], [4.343, 6.039, 5.986], [8.344, 2.953, 5.183], [6.631, 0.742, 11.132], [5.61, 3.136, 9.826], [5.287, 7.307, 12.271], [0.892, 5.282, 6.857], [4.426, 1.811, 5.944], [4.299, 2.592, 7.367], [5.72, 2.302, 5.096], [7.166, 1.738, 23.369], [0.195, 2.816, 19.688], [1.913, 0.594, 23.789], [0.266, 8.324, 19.677], [3.665, 1.744, 23.369], [5.367, 9.502, 20.135], [8.896, 0.515, 17.713], [1.91, 5.848, 23.797], [0.162, 2.998, 21.79], [8.913, 8.288, 23.738], [5.294, 6.88, 20.045], [1.91, 9.51, 20.126], [3.738, 2.821, 19.634], [5.417, 0.594, 23.792], [0.384, 1.845, 17.725], [5.481, 4.107, 20.123], [5.074, 10.163, 16.12], [5.424, 0.028, 18.17], [7.402, 9.856, 18.356], [0.16, 5.523, 21.982], [3.66, 6.998, 23.366], [0.072, 3.273, 16.303], [8.913, 9.655, 22.26], [5.407, 5.606, 18.501], [7.009, 8.273, 19.647], [5.355, 1.563, 19.758], [7.05, 2.676, 19.658], [1.961, 7.011, 19.933], [8.91, 5.846, 23.799], [0.162, 1.741, 23.37], [5.414, 9.659, 22.264], [9.123, 0.138, 13.527], [5.412, 5.85, 23.796], [8.994, 4.234, 20.048], [3.696, 4.313, 18.306], [1.893, 4.181, 20.161], [7.165, 0.273, 21.971], [5.412, 3.036, 23.744], [8.913, 3.032, 23.752], [1.912, 9.662, 22.26], [1.909, 8.289, 23.732], [0.162, 8.249, 21.779], [7.163, 6.995, 23.369], [0.162, 0.276, 21.974], [8.912, 4.405, 22.277], [7.172, 2.996, 21.79], [5.409, 8.29, 23.738], [3.497, 9.648, 18.235], [3.663, 8.25, 21.78], [-0.038, 6.753, 18.391], [1.913, 0.329, 18.268], [5.591, 8.285, 17.939], [3.79, 1.628, 17.634], [5.313, 7.688, 16.03], [1.41, 9.486, 13.875], [7.167, 8.245, 21.782], [3.662, 5.522, 21.983], [8.955, 4.6, 16.437], [3.666, 0.276, 21.976], [5.412, 4.41, 22.274], [1.914, 3.035, 23.744], [1.979, 0.528, 16.078], [5.929, 5.907, 16.56], [3.544, 6.753, 17.969], [0.161, 6.997, 23.366], [4.063, 9.602, 12.77], [3.711, 8.131, 19.606], [8.911, 0.589, 23.79], [7.52, 6.552, 18.804], [7.164, 5.522, 21.982], [1.91, 4.408, 22.273], [3.664, 2.998, 21.787], [9.36, 9.952, 16.064], [7.291, 9.803, 13.789], [7.225, 3.272, 16.344], [7.05, 4.12, 18.161], [8.993, 5.385, 18.327], [0.347, 4.261, 18.199], [0.294, 0.135, 14.951], [6.789, 8.293, 14.818], [6.809, 1.657, 17.687], [0.14, 2.15, 14.516], [1.671, 4.511, 15.981], [2.375, 5.721, 14.611], [8.911, 8.932, 20.189], [2.438, 4.543, 13.057], [0.06, 2.37, 11.818], [1.986, 1.702, 19.741], [5.498, 2.973, 15.254], [3.906, 1.162, 15.618], [3.767, 6.991, 15.017], [8.918, 1.706, 19.517], [9.118, 2.093, 13.049], [8.819, 2.08, 16.341], [1.987, 5.536, 18.564], [0.136, 9.851, 18.326]]}, "run_times": ["melt and quench of 2 cells with the learned potential PET-MAD, 64 runs (168 atoms): 2,210 to 6,397 s each on 4 vCPUs (AMD EPYC, Intel Xeon).", "r²SCAN relaxation, 126 runs (168 atoms): 108 to 1,826 s each on 16 vCPUs (AMD EPYC, Intel Xeon).", "HSE06 single point, 4 runs (168 atoms): 455 to 894 s each on 16 vCPUs (AMD EPYC, Intel Xeon)."]}